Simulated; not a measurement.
{"formula": "AuPuBr6", "space_group": "C2/m", "property": "a calculation that gave no result", "of": {"calculation": "a fit to the energies of spin orders", "settings": {"transition": "Néel"}}, "method": {"name": "a fit to the energies of spin orders, for the crystal as relaxed in r²SCAN+rVV10", "program": "The DFT code for the ground state"}, "notes": ["The remaining notes are on the crystal's structure and ground state.", "A partly filled 5f shell has several states in r²SCAN, and a calculation can end in one that is up to 0.1 eV per atom above the lowest, with another gap and another ranking of the magnetic orders.", "r²SCAN puts the filled 5f levels of plutonium too high and the empty ones too low, so the real gap may be much wider than r²SCAN's, as it was by 1.5 to 2 eV in our tests of three dioxides.", "r²SCAN+rVV10 can choose the wrong magnetic order, or give one to a crystal that really has none."], "caution": "The crystal's structure or ground state is in some doubt; see the notes after the results.", "structure": {"cell": {"a": 6.927, "b": 11.453, "c": 6.998, "beta": 115.23}, "sites": [["Au", "2a", 0, 0, 0], ["Pu", "2d", 0, 0.5, 0.5], ["Br", "4i", 0.2738, 0, 0.7295], ["Br", "8j", 0.2291, 0.1708, 0.2363]], "relaxed_in": "r²SCAN+rVV10", "starting_structure": "a calculated one from the Alexandria database"}, "ground_state": {"method": "r²SCAN+rVV10", "program": "dft", "energy_above_hull_meV_per_atom": 55, "magnetic_order": "antiferromagnetic"}, "notes_on_the_results": {"notes": ["The calculation in r²SCAN+rVV10 gave no ordering temperature. The couplings were to be fitted to the energies of collinear orders. 14 runs were made, in cells of up to 32 atoms, of which 9 are left out, for moments that changed their sizes or directions. The k-meshes have 24 to 84 points. That leaves too few to fix the couplings, so there are no values. Spins that turn over or change size with their order don't follow a Heisenberg model.", "The remaining notes are on the crystal's structure and ground state.", "The ground state's moments on plutonium are the spins alone, without the orbital moments that spin–orbit coupling brings. The real moments on plutonium, and their order, may be quite different, or they may vanish."]}, "run_times": {"this_calculation": ["r²SCAN+rVV10 single point, 12 runs (spin-polarised): from 28 s (16 atoms, 48 k-points) to 4.2 min (32 atoms, 24 k-points) on 16 vCPUs, summing to 18 min.", "r²SCAN+rVV10 single point, 2 runs (8 atoms, 84 k-points, spin-polarised): 92 s to 2.1 min each on 4 vCPUs (Intel Xeon).", "Together these used 5.1 vCPU-hours."]}}